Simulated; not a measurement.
{"formula": "NiCoSnF6", "space_group": "P312", "property": "magnetic ground state among collinear orders", "method": {"name": "r²SCAN+U (U = 2.4 eV on Ni and 2.3 eV on Co)", "program": "dft", "known_error": "On oxides and halides with a U in our tests, it told rightly whether a magnet has a net moment or is an antiferromagnet in 158 of 184, missed measured ordered moments by 0.3 μB on average, and gave an order to 10 of 11 that really have none. Its competing phases and elements may have used one too. Put on one zero, their energies agreed within 0.13 meV per atom in nine of ten, but about one magnetic run in fifty ended in another state."}, "notes": ["The moments are spins alone, and a site's is that within a sphere whose radius is about 0.4 of its atom's shortest bond.", "The values with spin–orbit coupling rest on a further run, with no atom moved and the spins started along c. All the others leave it out.", "In our tests on five chlorides and bromides, the gap in r²SCAN with a U was up to 1.5 eV too narrow. We have tested no fluoride, whose gap may be several eV too narrow."], "caution": "Some of these results are doubtful; see the notes after them.", "structure": {"cell": {"a": 5.327, "c": 5.112}, "sites": [["Ni", "1a", 0, 0, 0], ["Co", "1c", "1/3", "2/3", 0], ["Sn", "1f", "2/3", "1/3", 0.5], ["F", "6l", 0.0232, 0.3285, 0.2133]], "relaxed_in": "r²SCAN+U (U = 2.4 eV on Ni and 2.3 eV on Co)", "starting_structure": "a calculated one from the Alexandria database"}, "values": {"magnetic_order": "antiferromagnetic", "kind_of_order_is_decided_in_this_method": true, "net_moment_μB_per_formula_unit": 0.0, "site_moments_μB": {"Ni": [1.75, -1.75], "Co": [2.65, -2.65], "F": [0.06, -0.06]}, "with_spin_orbit": {"sizes_of_spin_moments_μB": {"Ni": 1.75, "Co": 2.64}}, "without_it_on_the_same_k_points": {"sizes_of_spin_moments_μB": {"Ni": 1.75, "Co": 2.65}}, "list_of_orders": [{"order": "the ground state's order (spins opposed in none of the Co–Ni pairs at 3.08 Å and all of the Ni–Ni pairs at 5.11 Å)", "energy_meV_per_magnetic_atom": -0.6}, {"order": "parallel spins", "energy_meV_per_magnetic_atom": 0}, {"order": "spins opposed in 1/3 of the Co–Ni pairs at 3.08 Å and none of the Ni–Ni pairs at 5.11 Å", "energy_meV_per_magnetic_atom": 0.2}, {"order": "spins opposed in all of the Co–Ni pairs at 3.08 Å and all of the Ni–Ni pairs at 5.11 Å", "energy_meV_per_magnetic_atom": 1.7}, {"order": "Co opposed to Ni (spins opposed in all of the Co–Ni pairs at 3.08 Å and none of the Ni–Ni pairs at 5.11 Å)", "energy_meV_per_magnetic_atom": 1.9}]}, "ground_state": {"method": "r²SCAN+U", "program": "dft", "energy_above_hull_meV_per_atom": 56}, "notes_on_the_results": {"notes": ["By their coarse meshes of k-points, the list's energies can be several meV off.", "Spins are parallel out to 3.08 Å, and opposed in all of the Co–Co pairs at 5.11 Å and in all of the Ni–Ni pairs at 5.11 Å. The spins form alternating (001) layers, 5.1 Å apart.", "This is the lowest state found from nine collinear starts. The list's distances and energies, per Ni or Co atom, are from rougher runs with fewer k-points, on the structure relaxed from parallel spins. With the full k-points, and relaxed only where that promised a gain, this state lies 0.6 meV per Ni or Co atom below parallel spins. Relaxing this order promised next to no gain, so its structure is the one to which the parallel start relaxed. The list leaves out further states, from +0.3 up.", "The electrons with a U may settle in several states, and this is the lowest that a search found in this cell."]}}